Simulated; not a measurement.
{"material": "LaScO₃/BaSnO₃ on LaScO₃(001)", "family": "junctions of perovskite oxides", "design": {"substrate": "LaScO3", "face": "001", "first": "LaScO3", "second": "BaSnO3"}, "junction": "LaScO₃/BaSnO₃ on LaScO₃(001)", "structure": "perovskite", "substrate": "LaScO₃", "face": "(001)", "method": {"program": "dft", "version": "0.2.0 for most permittivities and relaxations of superlattices", "settings": "PAW at 520 eV. Each layer is relaxed in r²SCAN as a strained bulk crystal. Its band edges are those of a dielectric-dependent hybrid, which is PBE0 with its share of exact exchange set once to the inverse of the layer's electronic permittivity in r²SCAN. r²SCAN adds the shifts from a finer k-mesh and from spin–orbit coupling. The potentials at the atoms of an r²SCAN superlattice line up the two layers, whose middles are held while the interfaces relax, and the barriers are the mean of its two interfaces'."}, "check_against_measurements": {"summary": "The barrier for holes was compared with five measured junctions (Schafranek et al., 2011; Treske et al., 2015; Baniecki et al., 2017; Kim et al., 2019; Hoffmann et al., 2026), which are too few for a verdict. Two of the five are photoemission values that their authors think 0.3 and 0.4 eV too small, and two more junctions were left out since laboratories disagree. Its mean error was 0.58 eV in a value, more than the measured values' mean size of 0.34 eV, and 0.43 eV in a change between two junctions, which beats predicting no change (0.73 eV) only through one of the five. Two barriers calculated as 1.1 eV were measured as 0.16 and 0.30 eV, and one calculated as −0.54 eV as 0.15 eV. HSE06, which hadn't been chosen beforehand, did better on the same five, with 0.37 eV in a value and 0.16 eV in a change. The barrier for electrons did worse than predicting no change, with a mean error of 1.2 eV on six junctions, whose values were derived from valence offsets and gaps, or from tunnelling fits that their authors call underestimates (Kim et al., 2017 and 2019; Cho et al., 2021). Alloys and the gaps are unchecked.", "properties": {"barrier for holes": {"bar": "missed, with too few cases, an error in a change of 0.43 eV, against a bar of 0.35 and 0.73 for predicting no change, and an error in a value of 0.58 eV, against a bar of 0.17", "least_change_taken_as_resolved": "0.75 eV"}}, "failed": {"barrier for electrons": "an error in a change of 0.83 eV, against a bar of 0.13 and 0.27 for predicting no change"}}, "warnings": "An alloy is one small ordered cell, the interfaces are undoped, and the atoms don't vibrate. Whether a layer could be grown, or would relax its strain, separate or take another structure, is untested. Each bulk layer keeps a centre of inversion, so a ferroelectric is calculated unpolarised. The superlattice's free planes can polarise. In five junctions with a titanate, barring their moves in the plane changed the r²SCAN line-up by up to 0.05 eV. Relaxed in the DFT code's r²SCAN, eleven alloys' lattice constants lay from 0.1% below to 0.8% above the interpolated ones, so an alloy's strains can be out by that much. Two B cations in equal amounts are in rock-salt order, whose gap may be far from a random alloy's. The layers share an AO plane at one interface and a BO₂ plane at the other, and the barriers are the mean of the two. Those planes leave no charge even where the cations' valences differ, so any electron gas is left out.", "definitions": "The barrier for electrons is the second layer's conduction edge less the first's, and that for holes is the first's valence edge less the second's. Of the four methods, the last is the result, and the only one that the check against measurements speaks of. The substrate only sets the lattice in the plane. Strain is positive under tension, against a lattice that in an alloy is interpolated linearly between calculated ones.", "barriers_from_the_first_layer_into_the_second_eV": {"r²SCAN": {"electrons": -2.819, "holes": 0.268}, "HSE06": {"electrons": -3.331, "holes": 0.411}, "dielectric-dependent hybrid": {"electrons": -3.263, "holes": 0.517}, "that hybrid with spin–orbit coupling": {"electrons": -3.264, "holes": 0.527}}, "calculated_alignment": "staggered (type II)", "layers": [{"material": "LaScO₃", "is_an_ordered_model_of_an_alloy": false, "strains_along_the_cell_vectors_in_the_plane_percent": [0.0, 0.0], "principal_strains_in_the_plane_percent": [0.0, 0.0], "strain_along_the_growth_percent": -0.12, "mean_bonds_A": {"Sc–O": 2.104}, "mean_B_O_B_angles_degrees": {"in the plane": 149.3, "across the plane": 147.5}, "electronic_permittivity_r2scan": 4.64, "share_of_exact_exchange": 0.216, "orbitals_of_the_edges_r2scan": {"valence": {"O 2p": 0.96, "La 5p": 0.011, "La 5d": 0.019, "La 4f": 0.006}, "conduction": {"O 2p": 0.022, "Sc 3d": 0.63, "La 5d": 0.099, "La 4f": 0.249}}, "gap_eV": {"r²SCAN": 4.437, "HSE06": 5.776, "dielectric-dependent hybrid": 6.172, "that hybrid with spin–orbit coupling": 6.168}, "structure_before_relaxing_A": {"symbols": ["O", "O", "O", "O", "O", "O", "O", "O", "O", "O", "O", "O", "Sc", "Sc", "Sc", "Sc", "La", "La", "La", "La"], "cell": [[5.733, 0.0, 0.0], [0.0, 5.733, 0.0], [0.0, 0.0, 8.107]], "positions": [[1.289925, 1.576575, -0.202692], [4.156425, 1.289925, 0.202692], [1.576575, 4.443075, -0.202692], [4.443075, 4.156425, 0.202692], [0.286626, 0.0, 2.02675], [2.579874, 2.8665, 2.02675], [1.289925, 1.576575, 4.256192], [4.156425, 1.289925, 3.850808], [1.576575, 4.443075, 4.256192], [4.443075, 4.156425, 3.850808], [-0.286626, 0.0, 6.08025], [3.153126, 2.8665, 6.08025], [0.0, 0.0, 0.0], [2.8665, 2.8665, 0.0], [0.0, 0.0, 4.0535], [2.8665, 2.8665, 4.0535], [2.8665, 0.0, 2.02675], [0.0, 2.8665, 2.02675], [2.8665, 0.0, 6.08025], [0.0, 2.8665, 6.08025]]}, "structure_after_relaxing_A": {"symbols": ["O", "O", "O", "O", "O", "O", "O", "O", "O", "O", "O", "O", "Sc", "Sc", "Sc", "Sc", "La", "La", "La", "La"], "cell": [[5.733, 0.0, 0.0], [0.0, 5.733, 0.0], [0.0, 0.0, 8.097501]], "positions": [[1.182107, 1.69116, 7.6738], [4.048607, 1.17534, 0.423701], [1.684393, 4.55766, 7.6738], [4.550893, 4.04184, 0.423701], [0.56364, 0.175148, 2.024375], [2.30286, 3.041648, 2.024375], [1.182107, 1.69116, 4.472452], [4.048607, 1.17534, 3.625049], [1.684393, 4.55766, 4.472452], [4.550893, 4.04184, 3.625049], [5.16936, -0.175148, 6.073126], [3.43014, 2.691352, 6.073126], [0.0, 0.0, -0.0], [2.8665, 2.8665, -0.0], [0.0, 0.0, 4.048751], [2.8665, 2.8665, 4.048751], [2.921745, -0.229547, 2.024375], [-0.055245, 2.636953, 2.024375], [2.811255, 0.229547, 6.073126], [0.055245, 3.096047, 6.073126]]}}, {"material": "BaSnO₃", "is_an_ordered_model_of_an_alloy": false, "strains_along_the_cell_vectors_in_the_plane_percent": [-1.87, -1.87], "principal_strains_in_the_plane_percent": [-1.87, -1.87], "strain_along_the_growth_percent": 1.25, "mean_bonds_A": {"Sn–O": 2.048}, "mean_B_O_B_angles_degrees": {"in the plane": 179.6, "across the plane": 179.9}, "electronic_permittivity_r2scan": 4.26, "share_of_exact_exchange": 0.235, "orbitals_of_the_edges_r2scan": {"valence": {"O 2p": 1.0}, "conduction": {"O 2s": 0.27, "Sn 5s": 0.679, "Ba 5s": 0.007, "Ba 6s": 0.043}}, "gap_eV": {"r²SCAN": 1.886, "HSE06": 2.855, "dielectric-dependent hybrid": 3.425, "that hybrid with spin–orbit coupling": 3.431}, "structure_before_relaxing_A": {"symbols": ["O", "O", "O", "O", "O", "O", "O", "O", "O", "O", "O", "O", "Sn", "Sn", "Sn", "Sn", "Ba", "Ba", "Ba", "Ba"], "cell": [[5.733, 0.0, 0.0], [0.0, 5.733, 0.0], [0.0, 0.0, 8.355895]], "positions": [[1.289925, 1.576575, -0.208893], [4.156425, 1.289925, 0.208893], [1.576575, 4.443075, -0.208893], [4.443075, 4.156425, 0.208893], [0.286656, 0.0, 2.088974], [2.579844, 2.8665, 2.088974], [1.289925, 1.576575, 4.386841], [4.156425, 1.289925, 3.969054], [1.576575, 4.443075, 4.386841], [4.443075, 4.156425, 3.969054], [-0.286656, 0.0, 6.266921], [3.153156, 2.8665, 6.266921], [0.0, 0.0, 0.0], [2.8665, 2.8665, 0.0], [0.0, 0.0, 4.177947], [2.8665, 2.8665, 4.177947], [2.8665, 0.0, 2.088974], [0.0, 2.8665, 2.088974], [2.8665, 0.0, 6.266921], [0.0, 2.8665, 6.266921]]}, "structure_after_relaxing_A": {"symbols": ["O", "O", "O", "O", "O", "O", "O", "O", "O", "O", "O", "O", "Sn", "Sn", "Sn", "Sn", "Ba", "Ba", "Ba", "Ba"], "cell": [[5.733, 0.0, 0.0], [0.0, 5.733, 0.0], [0.0, 0.0, 8.364863]], "positions": [[1.428089, 1.438419, 8.362634], [4.294589, 1.428081, 0.002229], [1.438411, 4.304919, 8.362634], [4.304911, 4.294581, 0.002229], [0.002703, 1.4e-05, 2.091216], [2.863797, 2.866514, 2.091216], [1.428089, 1.438419, 4.18466], [4.294589, 1.428081, 4.180202], [1.438411, 4.304919, 4.18466], [4.304911, 4.294581, 4.180202], [5.730297, -1.4e-05, 6.273647], [2.869203, 2.866486, 6.273647], [0.0, 0.0, -0.0], [2.8665, 2.8665, -0.0], [0.0, 0.0, 4.182431], [2.8665, 2.8665, 4.182431], [2.866729, 6.8e-05, 2.091216], [-0.000229, 2.866568, 2.091216], [2.866271, -6.8e-05, 6.273647], [0.000229, 2.866432, 6.273647]]}}], "superlattice": {"thicknesses_A": {"BaSnO₃": 23.0, "LaScO₃": 26.3}, "atoms_held": [1, 3, 6, 8, 11, 14, 17, 20, 23, 26, 29, 31, 34, 36, 39, 42, 45, 48, 51, 53, 56, 59, 63, 66, 70, 73, 76, 79, 82, 85, 89, 92, 95, 98, 102, 105, 108, 111, 115, 118], "structure_before_relaxing_A": {"symbols": ["O", "O", "O", "O", "O", "O", "O", "O", "O", "O", "O", "O", "O", "O", "O", "O", "O", "O", "O", "O", "O", "O", "O", "O", "O", "O", "O", "O", "O", "O", "O", "O", "O", "Sn", "Sn", "Sn", "Sn", "Sn", "Sn", "Sn", "Sn", "Sn", "Sn", "Sn", "Ba", "Ba", "Ba", "Ba", "Ba", "Ba", "Ba", "Ba", "Ba", "Ba", "Ba", "O", "O", "O", "O", "O", "O", "O", "O", "O", "O", "O", "O", "O", "O", "O", "O", "O", "O", "O", "O", "O", "O", "O", "O", "O", "O", "O", "O", "O", "O", "O", "O", "O", "O", "O", "O", "O", "O", "O", "Sc", "Sc", "Sc", "Sc", "Sc", "Sc", "Sc", "Sc", "Sc", "Sc", "Sc", "Sc", "Sc", "La", "La", "La", "La", "La", "La", "La", "La", "La", "La", "La", "La", "La"], "cell": [[5.733, 0.0, 0.0], [0.0, 5.733, 0.0], [0.0, 0.0, 49.320252]], "positions": [[1.428089, 1.438419, 49.318023], [1.428089, 1.438419, 8.362634], [1.428089, 1.438419, 16.727497], [4.294589, 1.428081, 8.367092], [4.294589, 1.428081, 16.731955], [1.438411, 4.304919, 49.318023], [1.438411, 4.304919, 8.362634], [1.438411, 4.304919, 16.727497], [4.304911, 4.294581, 8.367092], [4.304911, 4.294581, 16.731955], [0.002703, 1.4e-05, 2.091216], [0.002703, 1.4e-05, 10.456079], [0.002703, 1.4e-05, 18.820942], [2.863797, 2.866514, 2.091216], [2.863797, 2.866514, 10.456079], [2.863797, 2.866514, 18.820942], [1.428089, 1.438419, 4.18466], [1.428089, 1.438419, 12.549523], [1.428089, 1.438419, 20.914386], [4.294589, 1.428081, 4.180202], [4.294589, 1.428081, 12.545065], [4.294589, 1.428081, 20.909928], [1.438411, 4.304919, 4.18466], [1.438411, 4.304919, 12.549523], [1.438411, 4.304919, 20.914386], [4.304911, 4.294581, 4.180202], [4.304911, 4.294581, 12.545065], [4.304911, 4.294581, 20.909928], [5.730297, 5.732986, 6.273647], [5.730297, 5.732986, 14.63851], [2.869203, 2.866486, 6.273647], [2.869203, 2.866486, 14.63851], [2.869203, 2.866486, 23.003373], [-0.0, -0.0, 0.0], [-0.0, -0.0, 8.364863], [-0.0, -0.0, 16.729726], [2.8665, 2.8665, 8.364863], [2.8665, 2.8665, 16.729726], [-0.0, -0.0, 4.182431], [-0.0, -0.0, 12.547294], [-0.0, -0.0, 20.912157], [2.8665, 2.8665, 4.182431], [2.8665, 2.8665, 12.547294], [2.8665, 2.8665, 20.912157], [2.866729, 6.8e-05, 2.091216], [2.866729, 6.8e-05, 10.456079], [2.866729, 6.8e-05, 18.820942], [5.732771, 2.866568, 2.091216], [5.732771, 2.866568, 10.456079], [5.732771, 2.866568, 18.820942], [2.866271, 5.732932, 6.273647], [2.866271, 5.732932, 14.63851], [0.000229, 2.866432, 6.273647], [0.000229, 2.866432, 14.63851], [0.000229, 2.866432, 23.003373], [1.182107, 1.69116, 24.604047], [1.182107, 1.69116, 32.701548], [1.182107, 1.69116, 40.799049], [4.048607, 1.17534, 25.451449], [4.048607, 1.17534, 33.54895], [4.048607, 1.17534, 41.646451], [4.048607, 1.17534, 0.423701], [1.684393, 4.55766, 24.604047], [1.684393, 4.55766, 32.701548], [1.684393, 4.55766, 40.799049], [4.550893, 4.04184, 25.451449], [4.550893, 4.04184, 33.54895], [4.550893, 4.04184, 41.646451], [4.550893, 4.04184, 0.423701], [0.56364, 0.175148, 27.052123], [0.56364, 0.175148, 35.149624], [0.56364, 0.175148, 43.247125], [2.30286, 3.041648, 27.052123], [2.30286, 3.041648, 35.149624], [2.30286, 3.041648, 43.247125], [1.182107, 1.69116, 29.5002], [1.182107, 1.69116, 37.597701], [1.182107, 1.69116, 45.695202], [4.048607, 1.17534, 28.652797], [4.048607, 1.17534, 36.750298], [4.048607, 1.17534, 44.847799], [1.684393, 4.55766, 29.5002], [1.684393, 4.55766, 37.597701], [1.684393, 4.55766, 45.695202], [4.550893, 4.04184, 28.652797], [4.550893, 4.04184, 36.750298], [4.550893, 4.04184, 44.847799], [5.16936, 5.557852, 23.003373], [5.16936, 5.557852, 31.100874], [5.16936, 5.557852, 39.198375], [5.16936, 5.557852, 47.295876], [3.43014, 2.691352, 31.100874], [3.43014, 2.691352, 39.198375], [3.43014, 2.691352, 47.295876], [-0.0, -0.0, 25.027748], [-0.0, -0.0, 33.125249], [-0.0, -0.0, 41.22275], [2.8665, 2.8665, 25.027748], [2.8665, 2.8665, 33.125249], [2.8665, 2.8665, 41.22275], [2.8665, 2.8665, -0.0], [-0.0, -0.0, 29.076499], [-0.0, -0.0, 37.174], [-0.0, -0.0, 45.271501], [2.8665, 2.8665, 29.076499], [2.8665, 2.8665, 37.174], [2.8665, 2.8665, 45.271501], [2.921745, 5.503453, 27.052123], [2.921745, 5.503453, 35.149624], [2.921745, 5.503453, 43.247125], [5.677755, 2.636953, 27.052123], [5.677755, 2.636953, 35.149624], [5.677755, 2.636953, 43.247125], [2.811255, 0.229547, 23.003373], [2.811255, 0.229547, 31.100874], [2.811255, 0.229547, 39.198375], [2.811255, 0.229547, 47.295876], [0.055245, 3.096047, 31.100874], [0.055245, 3.096047, 39.198375], [0.055245, 3.096047, 47.295876]]}, "structure_after_relaxing_A": {"symbols": ["O", "O", "O", "O", "O", "O", "O", "O", "O", "O", "O", "O", "O", "O", "O", "O", "O", "O", "O", "O", "O", "O", "O", "O", "O", "O", "O", "O", "O", "O", "O", "O", "O", "Sn", "Sn", "Sn", "Sn", "Sn", "Sn", "Sn", "Sn", "Sn", "Sn", "Sn", "Ba", "Ba", "Ba", "Ba", "Ba", "Ba", "Ba", "Ba", "Ba", "Ba", "Ba", "O", "O", "O", "O", "O", "O", "O", "O", "O", "O", "O", "O", "O", "O", "O", "O", "O", "O", "O", "O", "O", "O", "O", "O", "O", "O", "O", "O", "O", "O", "O", "O", "O", "O", "O", "O", "O", "O", "O", "Sc", "Sc", "Sc", "Sc", "Sc", "Sc", "Sc", "Sc", "Sc", "Sc", "Sc", "Sc", "Sc", "La", "La", "La", "La", "La", "La", "La", "La", "La", "La", "La", "La", "La"], "cell": [[5.733, 0.0, 0.0], [0.0, 5.733, 0.0], [0.0, 0.0, 49.320252]], "positions": [[1.232956, 1.609835, 48.954538], [1.428089, 1.438419, 8.362634], [1.460297, 1.403539, 16.690141], [4.294589, 1.428081, 8.367092], [4.323693, 1.460145, 16.784956], [1.586141, 4.515258, 48.955338], [1.438411, 4.304919, 8.362634], [1.398392, 4.26689, 16.67469], [4.304911, 4.294581, 8.367092], [4.272297, 4.323098, 16.769818], [0.156508, 0.015406, 2.081928], [0.002703, 1.4e-05, 10.456079], [0.121594, -0.013868, 18.823972], [2.737739, 2.879842, 2.114001], [2.863797, 2.866514, 10.456079], [2.731078, 2.895797, 18.825966], [1.478123, 1.381326, 4.258323], [1.428089, 1.438419, 12.549523], [1.380779, 1.497717, 21.073662], [4.340429, 1.459619, 4.128437], [4.294589, 1.428081, 12.545065], [4.198137, 1.343076, 20.739315], [1.387885, 4.255429, 4.258733], [1.438411, 4.304919, 12.549523], [1.592216, 4.474125, 21.171181], [4.27421, 4.332651, 4.128868], [4.304911, 4.294581, 12.545065], [4.403607, 4.213247, 20.75266], [5.696267, 5.732551, 6.282604], [5.730297, 5.732986, 14.63851], [2.905549, 2.865783, 6.272898], [2.869203, 2.866486, 14.63851], [3.099336, 2.707808, 22.937917], [-0.030495, 0.024286, -0.006439], [0.0, 0.0, 8.364863], [0.007495, -0.003365, 16.729285], [2.8665, 2.8665, 8.364863], [2.853184, 2.868121, 16.727467], [0.014094, -0.003752, 4.192433], [0.0, 0.0, 12.547294], [-0.018453, 0.012827, 20.916858], [2.857427, 2.862806, 4.176361], [2.8665, 2.8665, 12.547294], [2.886063, 2.891537, 20.910198], [2.885131, -0.016472, 2.125325], [2.866729, 6.8e-05, 10.456079], [2.871029, -0.001612, 18.812812], [5.721518, 2.848058, 2.121069], [5.732771, 2.866568, 10.456079], [5.71634, 2.850992, 18.796288], [2.868648, 5.728988, 6.278358], [2.866271, 5.732932, 14.63851], [0.000493, 2.862586, 6.277712], [0.000229, 2.866432, 14.63851], [0.032856, 2.946324, 23.016295], [1.279663, 1.622057, 24.823759], [1.182107, 1.69116, 32.701548], [1.183844, 1.693831, 40.798386], [4.094008, 1.17756, 25.334699], [4.048607, 1.17534, 33.54895], [4.052697, 1.18616, 41.65014], [4.0907, 1.220959, 0.126723], [1.810579, 4.633111, 24.669739], [1.684393, 4.55766, 32.701548], [1.681113, 4.560262, 40.796555], [4.57911, 4.047878, 25.436462], [4.550893, 4.04184, 33.54895], [4.545809, 4.053216, 41.652755], [4.530726, 4.103386, 0.113482], [0.54746, 0.128351, 27.074547], [0.56364, 0.175148, 35.149624], [0.563348, 0.185067, 43.236415], [2.335531, 3.071759, 27.063302], [2.30286, 3.041648, 35.149624], [2.30145, 3.053417, 43.237396], [1.188741, 1.694226, 29.485773], [1.182107, 1.69116, 37.597701], [1.1542, 1.722892, 45.670091], [4.05806, 1.180492, 28.629871], [4.048607, 1.17534, 36.750298], [4.030552, 1.164804, 44.867723], [1.689148, 4.554918, 29.518644], [1.684393, 4.55766, 37.597701], [1.713646, 4.597744, 45.663725], [4.569866, 4.032048, 28.668349], [4.550893, 4.04184, 36.750298], [4.575602, 4.028564, 44.883567], [5.342332, 5.749691, 22.947938], [5.16798, 5.561395, 31.105587], [5.16936, 5.557852, 39.198375], [5.25292, 5.623288, 47.266976], [3.435933, 2.685679, 31.104165], [3.43014, 2.691352, 39.198375], [3.345395, 2.723372, 47.266457], [0.067805, -0.025136, 25.05363], [0.0, 0.0, 33.125249], [-0.001209, 0.005465, 41.21478], [2.862695, 2.867923, 25.055688], [2.8665, 2.8665, 33.125249], [2.866017, 2.87193, 41.217328], [2.909342, 2.900006, 0.019593], [0.001685, -0.004752, 29.081762], [0.0, 0.0, 37.174], [0.021631, 0.005311, 45.245319], [2.883759, 2.87879, 29.081701], [2.8665, 2.8665, 37.174], [2.844196, 2.876915, 45.260811], [2.93178, 5.528295, 27.01083], [2.921745, 5.503453, 35.149624], [2.922206, 5.509524, 43.24515], [5.708576, 2.63132, 27.055979], [5.677755, 2.636953, 35.149624], [5.675678, 2.642711, 43.245147], [2.875879, 0.201554, 23.052113], [2.811759, 0.23178, 31.099667], [2.811255, 0.229547, 39.198375], [2.831715, 0.236906, 47.295177], [0.062428, 3.097792, 31.093928], [0.055245, 3.096047, 39.198375], [-0.008767, 3.068851, 47.294198]]}}, "run_times": ["r²SCAN relaxation of a strained layer in the DFT code, 4 runs (20 atoms): 32 to 60 s each on 16 vCPUs (AMD EPYC, Intel Xeon).", "r²SCAN bands and permittivity of a strained layer in the DFT code, 2 runs (20 atoms): 61 to 76 s each on 16 vCPUs (AMD EPYC).", "r²SCAN, HSE06, dielectric-dependent hybrid and spin–orbit levels of a strained layer in the DFT code, 2 runs (20 atoms): 133 to 136 s each on 16 vCPUs (AMD EPYC).", "r²SCAN relaxation of the superlattice (120 atoms): 243 s on 16 vCPUs (AMD EPYC)."]}